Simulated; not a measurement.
{"formula": "C14H14N4O3S", "space_group": "P2_1", "property": "electric field gradients and quadrupole couplings", "method": {"name": "r²SCAN+rVV10", "program": "dft", "known_error": "In our tests on 74 crystals, 83 quadrupole couplings of various elements lay typically 10% from the measured ones, and within 25% four times in five, though small ones can be far off."}, "notes": ["The gradients are for atoms at rest. Vzz is the tensor's principal value of largest size. A coupling is the size of eQVzz/h, for the isotope's tabulated quadrupole moment Q (Stone, IAEA, INDC(NDS)-0833, 2021). A site's number counts its element's sites in the structure's order.", "Our tests had no ²H, and no ¹⁴N in a molecule. Where water or a CH₃, NH₃ or NH₄ group turns, a measured coupling is an average, and can be far smaller.", "The remaining notes are on the crystal's structure and ground state.", "In a crystal of molecules, the gap in r²SCAN+rVV10 was typically 35 to 45% narrower than by G₀W₀ in our tests."], "caution": "Some of these results are doubtful; see the notes after them.", "values": {"sites": {"C1": {"Vzz_1e21_V_per_m2": 3.58, "asymmetry": 0.14}, "C2": {"Vzz_1e21_V_per_m2": 3.16, "asymmetry": 0.02}, "C3": {"Vzz_1e21_V_per_m2": 3.11, "asymmetry": 0.14}, "C4": {"Vzz_1e21_V_per_m2": -2.25, "asymmetry": 0.28}, "C5": {"Vzz_1e21_V_per_m2": 2.04, "asymmetry": 0.74}, "C6": {"Vzz_1e21_V_per_m2": 3.14, "asymmetry": 0.18}, "C7": {"Vzz_1e21_V_per_m2": 2.75, "asymmetry": 0.56}, "C8": {"Vzz_1e21_V_per_m2": -2.21, "asymmetry": 0.49}, "C9": {"Vzz_1e21_V_per_m2": -2.04, "asymmetry": 0.07}, "C10": {"Vzz_1e21_V_per_m2": -1.27, "asymmetry": 0.92}, "C11": {"Vzz_1e21_V_per_m2": 3.27, "asymmetry": 0.13}, "C12": {"Vzz_1e21_V_per_m2": 2.92, "asymmetry": 0.07}, "C13": {"Vzz_1e21_V_per_m2": 3.46, "asymmetry": 0.69}, "C14": {"Vzz_1e21_V_per_m2": 2.39, "asymmetry": 0.87}, "H1": {"Vzz_1e21_V_per_m2": 2.86, "asymmetry": 0.05, "isotope": "2H", "quadrupole_coupling_size_MHz": 0.198, "highest_NQR_line_MHz": 0.151}, "H2": {"Vzz_1e21_V_per_m2": 2.73, "asymmetry": 0.12, "isotope": "2H", "quadrupole_coupling_size_MHz": 0.189, "highest_NQR_line_MHz": 0.147}, "H3": {"Vzz_1e21_V_per_m2": 2.59, "asymmetry": 0.07, "isotope": "2H", "quadrupole_coupling_size_MHz": 0.179, "highest_NQR_line_MHz": 0.137}, "H4": {"Vzz_1e21_V_per_m2": 2.82, "asymmetry": 0.07, "isotope": "2H", "quadrupole_coupling_size_MHz": 0.195, "highest_NQR_line_MHz": 0.15}, "H5": {"Vzz_1e21_V_per_m2": 2.46, "asymmetry": 0.09, "isotope": "2H", "quadrupole_coupling_size_MHz": 0.17, "highest_NQR_line_MHz": 0.131}, "H6": {"Vzz_1e21_V_per_m2": 2.67, "asymmetry": 0.22, "isotope": "2H", "quadrupole_coupling_size_MHz": 0.184, "highest_NQR_line_MHz": 0.149}, "H7": {"Vzz_1e21_V_per_m2": 2.97, "asymmetry": 0.05, "isotope": "2H", "quadrupole_coupling_size_MHz": 0.205, "highest_NQR_line_MHz": 0.157}, "H8": {"Vzz_1e21_V_per_m2": 2.6, "asymmetry": 0.04, "isotope": "2H", "quadrupole_coupling_size_MHz": 0.18, "highest_NQR_line_MHz": 0.136}, "H9": {"Vzz_1e21_V_per_m2": 3.01, "asymmetry": 0.09, "isotope": "2H", "quadrupole_coupling_size_MHz": 0.208, "highest_NQR_line_MHz": 0.161}, "H10": {"Vzz_1e21_V_per_m2": 2.92, "asymmetry": 0.07, "isotope": "2H", "quadrupole_coupling_size_MHz": 0.202, "highest_NQR_line_MHz": 0.155}, "H11": {"Vzz_1e21_V_per_m2": 3.1, "asymmetry": 0.18, "isotope": "2H", "quadrupole_coupling_size_MHz": 0.214, "highest_NQR_line_MHz": 0.17}, "H12": {"Vzz_1e21_V_per_m2": 2.89, "asymmetry": 0.05, "isotope": "2H", "quadrupole_coupling_size_MHz": 0.2, "highest_NQR_line_MHz": 0.152}, "H13": {"Vzz_1e21_V_per_m2": 2.73, "asymmetry": 0.06, "isotope": "2H", "quadrupole_coupling_size_MHz": 0.189, "highest_NQR_line_MHz": 0.145}, "H14": {"Vzz_1e21_V_per_m2": 2.78, "asymmetry": 0.06, "isotope": "2H", "quadrupole_coupling_size_MHz": 0.192, "highest_NQR_line_MHz": 0.147}, "O1": {"Vzz_1e21_V_per_m2": -13.6, "asymmetry": 0.39, "isotope": "17O", "quadrupole_coupling_size_MHz": 8.4, "highest_NQR_line_MHz": 2.45}, "O2": {"Vzz_1e21_V_per_m2": -12.4, "asymmetry": 0.67, "isotope": "17O", "quadrupole_coupling_size_MHz": 7.7, "highest_NQR_line_MHz": 2.15}, "O3": {"Vzz_1e21_V_per_m2": -14.9, "asymmetry": 0.22, "isotope": "17O", "quadrupole_coupling_size_MHz": 9.24, "highest_NQR_line_MHz": 2.75}, "N1": {"Vzz_1e21_V_per_m2": 3.02, "asymmetry": 0.86, "Vzz_axis": "at 87° to the line to its nearest atom, an H", "isotope": "14N", "quadrupole_coupling_size_MHz": 1.49, "highest_NQR_line_MHz": 1.44}, "N2": {"Vzz_1e21_V_per_m2": 3.21, "asymmetry": 0.61, "Vzz_axis": "at 84° to the line to its nearest atom, an H", "isotope": "14N", "quadrupole_coupling_size_MHz": 1.59, "highest_NQR_line_MHz": 1.43}, "N3": {"Vzz_1e21_V_per_m2": -6.52, "asymmetry": 0.54, "Vzz_axis": "at 86° to the line to its nearest atom, an H", "isotope": "14N", "quadrupole_coupling_size_MHz": 3.22, "highest_NQR_line_MHz": 2.85}, "N4": {"Vzz_1e21_V_per_m2": -6.26, "asymmetry": 0.64, "Vzz_axis": "at 87° to the line to its nearest atom, an H", "isotope": "14N", "quadrupole_coupling_size_MHz": 3.09, "highest_NQR_line_MHz": 2.81}, "S": {"Vzz_1e21_V_per_m2": 20.3, "asymmetry": 0.88, "isotope": "33S", "quadrupole_coupling_size_MHz": 34.1, "highest_NQR_line_MHz": 19.1}}}, "structure": {"cell": {"a": 5.404, "b": 17.906, "c": 6.987, "beta": 97.02}, "sites": [["C", "2a", 0.0328, 0, 0.0284], ["C", "2a", 0.0809, 0.2505, 0.609], ["C", "2a", 0.1082, 0.406, 0.599], ["C", "2a", 0.1051, 0.6807, 0.9316], ["C", "2a", 0.1047, 0.8694, 0.4877], ["C", "2a", 0.1181, 0.7916, 0.4788], ["C", "2a", 0.1476, 0.5534, 0.0948], ["C", "2a", 0.1465, 0.7555, 0.9594], ["C", "2a", 0.2405, 0.2419, 0.1751], ["C", "2a", 0.2656, 0.6141, 0.9769], ["C", "2a", 0.2952, 0.2873, 0.6904], ["C", "2a", 0.3073, 0.3648, 0.6893], ["C", "2a", 0.3158, 0.9089, 0.6001], ["C", "2a", 0.4696, 0.5309, 0.3674], ["H", "2a", 0.0703, 0.1901, 0.6113], ["H", "2a", 0.0875, 0.3488, 0.1006], ["H", "2a", 0.0401, 0.5812, 0.1981], ["H", "2a", 0.1212, 0.4664, 0.5932], ["H", "2a", 0.211, 0.1219, 0.189], ["H", "2a", 0.2697, 0.9984, 0.4121], ["H", "2a", 0.2854, 0.7635, 0.5423], ["H", "2a", 0.3174, 0.5891, 0.8442], ["H", "2a", 0.3076, 0.7868, 0.0183], ["H", "2a", 0.4272, 0.2551, 0.2369], ["H", "2a", 0.3621, 0.455, 0.1631], ["H", "2a", 0.4533, 0.2542, 0.7515], ["H", "2a", 0.4367, 0.6329, 0.0624], ["H", "2a", 0.4729, 0.3934, 0.7567], ["O", "2a", 0.0315, 0.9331, 0.9807], ["O", "2a", 0.1723, 0.0286, 0.1675], ["O", "2a", 0.4476, 0.8774, 0.7323], ["N", "2a", 0.0699, 0.2917, 0.1077], ["N", "2a", 0.1378, 0.1745, 0.1526], ["N", "2a", 0.3399, 0.5091, 0.2031], ["N", "2a", 0.3534, 0.9816, 0.5457], ["S", "2a", 0.4304, 0.614, 0.4715]], "relaxed_in": "r²SCAN+rVV10", "starting_structure": "a measured one from the Crystallography Open Database"}, "ground_state": {"method": "r²SCAN+rVV10", "program": "dft", "energy_above_hull_meV_per_atom": 180, "magnetic_order": "none"}, "notes_on_the_results": {"notes": ["By Löwdin's projections, N2's p orbital along the axis of Vzz holds 1.18 electrons, and the two across it 1.39 each on average; N3's p orbital along the axis of Vzz holds 1.56 electrons, and the two across it 1.24 each on average; N4's p orbital along the axis of Vzz holds 1.56 electrons, and the two across it 1.25 each on average. These counts move charge from anions to cations, so they compare only between sites with like neighbours, and to about 0.03 electron. In our tests such counts followed large changes of a gradient, but not always those of about 10%.", "Where the asymmetry is near 1, Vzz's sign and axis say little.", "The remaining notes are on the crystal's structure and ground state.", "Its volume ends 6% smaller than in the measured structure from which it began. The calculation leaves out thermal and zero-point expansion."]}, "run_times": {"this_property": ["r²SCAN+rVV10 single point with electric field gradients (72 atoms, 72 k-points): 49 s on 16 vCPUs (Intel Xeon).", "r²SCAN+rVV10 single point (72 atoms, 72 k-points): 63 s on 16 vCPUs (Intel Xeon).", "Together these used 30 vCPU-minutes."]}}